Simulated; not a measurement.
{"formula": "SrMnRhGe2", "space_group": "I-4m2", "property": "relaxed structure and formation energy", "method": {"name": "r²SCAN", "program": "dft", "known_error": "On magnetic metals in our tests, it missed measured formation enthalpies by 0.08 eV per atom and volumes by 2% on average. Its competing phases and elements may have used any of our builds. Put on one zero, their energies agreed within 0.13 meV per atom in nine of ten, but about one magnetic run in fifty ended in another state."}, "notes": ["A learned potential took the relaxation's first steps, and DFT finished it. No distortion of lower symmetry was looked for, except any that an order of spins or orbitals brings, so the crystal may be unstable against one.", "The hull is built from a list of measured and predicted phases of these elements, in the same method. Most of those were relaxed by a learned potential and then loosely by DFT, which in a few left the potential's cell as it was.", "In our tests the cohesive energies of 22 transition metals missed by 0.4 eV per atom on average, and a compound carries its elements' errors in proportion.", "The states at the Fermi level are averaged over about 0.1 eV.", "Our list of phases has no other structure of this formula, so none was compared.", "r²SCAN can give a metal moments that are too large, or that the real one lacks, and can choose the wrong order."], "caution": "Some of these results are doubtful; see the notes after them.", "structure": {"cell": {"a": 4.173, "c": 11.057}, "sites": [["Sr", "2a", 0, 0, 0], ["Mn", "2c", 0, 0.5, 0.25], ["Rh", "2d", 0, 0.5, 0.75], ["Ge", "4e", 0, 0, 0.374]], "relaxed_in": "r²SCAN", "before_relaxation": {"source": "a calculated one from the Alexandria database", "space_group": "I-4m2", "cell": {"a": 4.17, "c": 11.045}, "sites": [["Sr", "2a", 0, 0, 0], ["Mn", "2c", 0, 0.5, 0.25], ["Rh", "2d", 0, 0.5, 0.75], ["Ge", "4e", 0, 0, 0.3724]]}}, "values": {"formation_energy_eV_per_atom": -0.633, "energy_above_hull_meV_per_atom": 53, "cohesive_energy_eV_per_atom": 4.28, "band_gap_eV": 0.0, "states_at_fermi_level_per_eV_per_atom": 0.41, "unenhanced_sommerfeld_coefficient_mJ_per_K2_per_mol_of_atoms": 0.97, "density_g_per_cm3": 6.74, "volume_Å3_per_atom": 19.26, "magnetic_order": "antiferromagnetic", "kind_of_order_is_decided_in_this_method": true, "net_moment_μB_per_formula_unit": 0.0, "dimensions_of_bonding": 3, "is_polar": false, "nearest_neighbours_Å": {"Mn–Ge": 2.5, "Rh–Ge": 2.5, "Sr–Ge": 3.26}, "neighbours": {"Sr": "8 Ge at 3.26 Å, 4 Mn at 3.46 Å and 4 Rh at 3.46 Å", "Mn": "4 Ge at 2.50 Å, 4 Rh at 2.95 Å and 4 Sr at 3.46 Å", "Rh": "4 Ge at 2.50 Å, 4 Mn at 2.95 Å and 4 Sr at 3.46 Å", "Ge": "2 Mn at 2.50 Å, 2 Rh at 2.50 Å, 1 Ge at 2.79 Å and 4 Sr at 3.26 Å"}, "lowest_mixture_of_other_formulas": [{"formula": "SrMn2Ge2", "space_group": "I4/mmm", "share_of_atoms": 0.5, "formation_energy_eV_per_atom": -0.521, "structure_is_from": "the Materials Project"}, {"formula": "SrRh2Ge2", "space_group": "I4/mmm", "share_of_atoms": 0.5, "formation_energy_eV_per_atom": -0.85, "structure_is_from": "the Materials Project"}], "energy_above_that_mixture_meV_per_atom": 53}, "notes_on_the_results": {"notes": ["The formation energy is relative to fcc Sr (ferromagnetic in r²SCAN, unlike the real metal; the moments lower that metal by about 8 meV per Sr atom), antiferromagnetic δ-Mn (lower in r²SCAN than its usual form), fcc Rh and diamond Ge.", "In its magnetic order, a distortion shifts atoms by up to 0.03 Å, which is averaged out in the structure that is given."]}, "run_times": {"relaxation_and_ground_state": ["The learned potential PET-OMat, first guess at the structure, which DFT may not use (5 atoms): 7 s on 4 vCPUs (Intel Xeon).", "r²SCAN single point, 7 runs (spin-polarised): from 9 s (5 atoms, 100 k-points) to 43 s (10 atoms, 256 k-points, light settings) on 4 vCPUs (AMD EPYC), summing to 2.6 min.", "r²SCAN single point, 6 runs (spin-polarised): from 18 s (10 atoms, 288 k-points, light settings) to 1.9 min (20 atoms, 432 k-points) on 16 vCPUs (AMD EPYC), summing to 4.5 min.", "r²SCAN relaxation (5 atoms, 400 k-points, spin-polarised, 4 steps): 18 s on 4 vCPUs (AMD EPYC).", "r²SCAN relaxation, 2 runs (spin-polarised): 27 s (10 atoms, 240 k-points, 5 steps) and 46 s (20 atoms, 120 k-points, 4 steps) on 16 vCPUs (AMD EPYC).", "r²SCAN single point with band energies (20 atoms, 432 k-points, bands at 183 k-points, spin-polarised): 2.6 min on 16 vCPUs (AMD EPYC).", "Together these used 2.4 vCPU-hours."]}}